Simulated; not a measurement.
{"formula": "K3Ca2NbO6", "space_group": "C2/m", "property": "relaxed structure and formation energy", "method": {"name": "r²SCAN", "program": "dft", "known_error": "On oxides and halides in our tests, it missed measured formation enthalpies by 0.07 eV per atom and volumes by 1% on average. Its competing phases and elements may have used any of our builds. Put on one zero, their energies agreed within 0.13 meV per atom in nine of ten, but about one magnetic run in fifty ended in another state."}, "notes": ["A learned potential took the relaxation's first steps, and DFT finished it. No distortion of lower symmetry was looked for, except any that an order of spins or orbitals brings, so the crystal may be unstable against one.", "The hull is built from a list of measured and predicted phases of these elements, in the same method. Most of those were relaxed by a learned potential and then loosely by DFT, which in a few left the potential's cell as it was.", "In our tests the cohesive energies of 22 transition metals missed by 0.4 eV per atom on average, and a compound carries its elements' errors in proportion.", "A label such as K1 counts that element's sites, in the structure's order.", "The formation energy is relative to bcc K, fcc Ca, bcc Nb and O₂ molecules.", "Our list of phases has no other structure of this formula, so none was compared.", "In a wide-gap oxide of Ti, V, Nb, Ta, Mo or W, the gap in r²SCAN is typically 0 to 15% below the measured edge of absorption, by our tests."], "values": {"formation_energy_eV_per_atom": -2.653, "energy_above_hull_meV_per_atom": 15, "cohesive_energy_eV_per_atom": 5.17, "band_gap_eV": 4.15, "gap_is_direct": false, "least_direct_gap_eV": 4.19, "density_g_per_cm3": 3.58, "volume_Å3_per_atom": 14.92, "magnetic_order": "none", "dimensions_of_bonding": 3, "is_polar": false, "nearest_neighbours_Å": {"Nb–O": 2.03, "Ca–O": 2.36, "K–O": 2.65}, "neighbours": {"K1": "6 O (4 at 2.65 and 2 at 2.92 Å)", "K2": "6 O (2 at 2.66, 2 at 2.67 and 2 at 2.90 Å)", "Ca": "6 O at 2.36 Å [CaO₆ octahedron, angles 73 to 99°]", "Nb": "6 O at 2.03 Å [NbO₆ octahedron]", "O1": "1 Nb at 2.03 Å, 2 Ca at 2.36 Å and 3 K (2 at 2.67 and 1 at 2.92 Å)", "O2": "1 Nb at 2.03 Å, 2 Ca at 2.36 Å and 3 K (1 at 2.65, 1 at 2.66 and 1 at 2.90 Å)"}, "shortest_distances_of_other_pairs_Å": {"K–K": 3.33, "Ca–Ca": 3.36, "Ca–Nb": 3.36, "K–Ca": 3.6, "K–Nb": 3.61}, "lowest_mixture_of_other_formulas": [{"formula": "K3NbO4", "space_group": "P-1", "share_of_atoms": 0.667, "formation_energy_eV_per_atom": -2.393, "structure_is_by_analogy": true}, {"formula": "CaO", "space_group": "Fm-3m", "share_of_atoms": 0.333, "formation_energy_eV_per_atom": -3.219, "structure_is_from": "the Materials Project"}], "energy_above_that_mixture_meV_per_atom": 15}, "structure": {"cell": {"a": 5.828, "b": 10.083, "c": 6.396, "beta": 107.73}, "sites": [["K", "2a", 0, 0, 0], ["K", "4g", 0, 0.3307, 0], ["Ca", "4h", 0, 0.1665, 0.5], ["Nb", "2d", 0, 0.5, 0.5], ["O", "4i", 0.2721, 0, 0.6849], ["O", "8j", 0.2068, 0.3548, 0.6844]], "relaxed_in": "r²SCAN", "before_relaxation": {"source": "a calculated one from the Alexandria database", "space_group": "C2/m", "cell": {"a": 5.901, "b": 10.213, "c": 6.469, "beta": 107.79}, "sites": [["K", "2a", 0, 0, 0], ["K", "4g", 0, 0.3318, 0], ["Ca", "4h", 0, 0.1666, 0.5], ["Nb", "2d", 0, 0.5, 0.5], ["O", "4i", 0.2707, 0, 0.6848], ["O", "8j", 0.2077, 0.3542, 0.6851]]}}, "notes_on_the_results": {"notes": ["Through its 6 O, Ca shares edges with 3 Ca and 3 Nb. Through its 6 O, Nb shares edges with 6 Ca. That count leaves out K.", "No moments survive from a start with parallel spins.", "The band gap is indirect, from a point near k = (0.1, 1, 0.34) to the zone-boundary point k = (0, 1, 0). The least direct gap lies at the zone-boundary point k = (0, 1, 0). Here k is in the reciprocal axes of the conventional cell."]}, "run_times": {"relaxation_and_ground_state": ["The learned potential PET-MAD, first guess at the structure, which DFT may not use (12 atoms): 13 s on 4 vCPUs (Intel Xeon).", "r²SCAN single point, 2 runs (12 atoms): 16 s (60 k-points, spin-polarised) and 34 s (245 k-points) on 4 vCPUs (Intel Xeon).", "r²SCAN relaxation (12 atoms, 60 k-points, 4 steps): 14 s on 4 vCPUs (Intel Xeon).", "r²SCAN single point with band energies (12 atoms, 60 k-points, bands at 120 k-points): 13 s on 16 vCPUs (Intel Xeon).", "r²SCAN single point with band energies, 2 runs (12 atoms, 60 k-points): 16 s (bands at 50 k-points) and 20 s (bands at 74 k-points) on 4 vCPUs (Intel Xeon).", "Together these used 11 vCPU-minutes."]}}